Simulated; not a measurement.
{"formula": "CsNa2HgF6", "space_group": "C2/m", "property": "refractive index and optical absorption", "method": {"name": "r²SCAN by independent particles, moved to HSE06's gap, without excitons, local fields, phonons or spin–orbit coupling", "program": "dft", "known_error": "We have no test on magnets, and in our tests on 54 other crystals with direct gaps over 1.2 eV, it missed the refractive index measured below the gap by 3% on average."}, "notes": ["The onsets share the error of HSE06's gap. We have no test on such magnets, and in our tests on 44 magnetic insulators of 3d metals HSE06 missed the measured gap by 0.7 eV on average.", "The remaining notes are on the crystal's structure and ground state.", "r²SCAN can choose the wrong magnetic order, or give one to a crystal that really has none."], "caution": "Some of these results are doubtful; see the notes after them.", "values": {"refractive_index_at_long_wavelengths": 1.67, "electronic_permittivity": 2.78, "refractive_index_at_589_nm": 1.81, "refractive_index_at_589_nm_by_polarisation": {"at 34° from a": 1.52, "at 17° from c": 1.91, "along b": 1.95}, "birefringence_at_long_wavelengths": 0.268, "birefringence_at_589_nm": 0.423, "abbe_number": null, "onset_of_direct_absorption_at_1_per_μm_eV": 1.75, "onset_above_band_gap_eV": 0.01, "onset_of_direct_absorption_at_10_per_μm_eV": 2.7, "direct_absorption_at_589_nm_per_μm": 0.024, "efficiency_of_an_ideal_solar_cell_0.5_μm_thick_by_direct_absorption_percent": 16.3}, "structure": {"cell": {"a": 7.42, "b": 8.481, "c": 5.288, "beta": 107.12}, "sites": [["Cs", "2a", 0, 0, 0], ["Na", "4f", 0.25, 0.25, 0.5], ["Hg", "2b", 0, 0.5, 0], ["F", "4i", 0.2249, 0, 0.6187], ["F", "8j", 0.0804, 0.318, 0.7887]], "relaxed_in": "r²SCAN", "starting_structure": "a calculated one from the Alexandria database"}, "ground_state": {"method": "r²SCAN", "program": "dft", "energy_above_hull_meV_per_atom": 67, "magnetic_order": "antiferromagnetic", "kind_of_order_is_decided_in_this_method": false}, "notes_on_the_results": {"notes": ["Every transition is moved up by 1.18 eV, which makes the least direct gap 1.74 eV, as in HSE06. That is also its band gap, to within 0.02 eV.", "The transition across r²SCAN's least direct gap is forbidden or nearly so: its Kane energy 2|p|²/m is under 0.01 eV. No transition at that point up to 3.0 eV higher has a mean Kane energy of 1 eV.", "Some polarisation reaches 1 per μm at 1.74 eV, and each has done so by 2.17 eV. But they don't all reach it at once until 6.52 eV.", "Up to 9 eV, the mean ε₂, smoothed by 0.1 eV, has peaks of 1.8 at 2.8 eV, 1.0 at 4.0 eV, 4.3 at 4.7 eV and 0.98 at 7.7 eV.", "Light of 589 nm lies above the direct gap, so the index there is the real part of a complex one, which we haven't tested and which can change fast with the wavelength. The mean index rises by 0.2150 from 656 to 486 nm, for an Abbe number of 3.8, which doesn't count, since the crystal absorbs at or near those wavelengths.", "Sunlight (AM1.5G) offers 21.6 mA/cm² above the band gap of 1.73 eV, of which a film 500 nm thick on a mirror, with no reflection at its front, absorbs 12.5. With only the radiative loss of a perfect absorber with that gap, a film's efficiency would be 16.3%. That is as uncertain as the absorption near the edge.", "The shift exceeds the gap that it corrects, so the strength of the absorption near the edge is uncertain. Where that absorption is strong, the index is uncertain too, even at long wavelengths. In a magnet one shift for all transitions is crude, and those within an ion's own shell, which colour many such crystals, are missing. If p, d or f levels of Hg form a band edge, spin–orbit coupling mixes them, which can brighten a weak or forbidden transition, though not one that parity forbids, and can shrink the spread between polarisations.", "The remaining notes are on the crystal's structure and ground state.", "The magnetic order is undecided, since the lowest states are too close to rank with confidence.", "The gap depends on the order: in r²SCAN and on the same k-points, another state, with a net moment of 1.0 μB per formula unit, has a gap that is 0.11 eV narrower.", "At its size, the gap in r²SCAN is typically 20 to 40% too narrow, by our tests, and can be under half the real one."]}, "run_times": {"this_property": ["HSE06 single point with band energies (20 atoms, 30 k-points, bands at 7 k-points, spin-polarised): 74 s on 16 vCPUs (Intel Xeon).", "r²SCAN single point with independent-particle optics (20 atoms, 144 k-points, 155 bands, k·p interpolation between the k-points, spin-polarised): 99 s on 16 vCPUs (Intel Xeon).", "r²SCAN single point with independent-particle optics (20 atoms, 144 k-points, 1 k-point for the optics, 27 empty bands, spin-polarised): 30 s on 16 vCPUs (Intel Xeon).", "Together these used 54 vCPU-minutes."]}}